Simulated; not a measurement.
{"formula": "C8H4Cl2CuN2S4", "space_group": "C2/m", "property": "plasma frequency and Fermi velocity", "method": {"name": "r²SCAN+rVV10", "program": "The DFT code and BoltzTraP2 26.3.1", "known_error": "In our tests on 28 metals, its plasma frequencies missed the measured ones by 13% in the median and were mostly too high, most of all in the magnets Fe and FeSn, at 1.7 and 2.6 times the measured."}, "notes": ["BoltzTraP2 interpolated the bands from 270 irreducible k-points. The sums over the Fermi surface are at 300 K, without spin–orbit coupling. The plasma frequency is Drude's, unscreened. All electrons are taken to have one mean free path λ, which isn't calculated. Correlations that make electrons heavier are left out.", "These are the figures of the magnetic order that is given, and can change much with that order.", "The remaining notes are on the crystal's structure and ground state.", "Without a U, r²SCAN+rVV10 can turn an insulating salt or complex with moments into a metal.", "r²SCAN+rVV10 can give a metal moments that are too large, or that the real one lacks, and can choose the wrong order."], "caution": "The crystal's structure or ground state is in some doubt; see the notes after the results.", "values": {"plasma_frequency_eV": 0.24, "rms_fermi_velocity_1e5_m_per_s": 0.45, "resistivity_times_mean_free_path_1e-16_ohm_m2": 411, "lowest_plasma_frequency_eV": 0.21, "highest_plasma_frequency_eV": 0.3, "resistivity_times_mean_free_path_along_best_axis_1e-16_ohm_m2": 289, "resistivity_times_mean_free_path_along_worst_axis_1e-16_ohm_m2": 525, "spin_polarisation_of_current_percent": -71}, "structure": {"cell": {"a": 13.236, "b": 6.855, "c": 13.215, "beta": 102.32}, "sites": [["Cu", "4i", 0.0533, 0, 0.3893], ["C", "4i", 0.3744, 0, 0.0191], ["C", "4i", 0.3998, 0, 0.1245], ["C", "8j", 0.0046, 0.3965, 0.6952], ["C", "8j", 0.1125, 0.3999, 0.4593], ["C", "8j", 0.1742, 0.4026, 0.1731], ["N", "8j", 0.0512, 0.2964, 0.3831], ["H", "8j", 0.1604, 0.319, 0.5217], ["H", "8j", 0.1948, 0.3101, 0.2408], ["S", "8j", 0.0815, 0.285, 0.8021], ["S", "8j", 0.143, 0.2859, 0.0544], ["Cl", "4i", 0.1181, 0, 0.5974], ["Cl", "4i", 0.2, 0, 0.3276]], "relaxed_in": "r²SCAN+rVV10", "starting_structure": "a measured one from the Crystallography Open Database"}, "ground_state": {"method": "r²SCAN+rVV10", "program": "dft", "energy_above_hull_meV_per_atom": 301, "magnetic_order": "ferromagnetic", "kind_of_order_is_decided_in_this_method": false}, "notes_on_the_results": {"notes": ["The plasma frequency is 0.30 eV at 6° from the normal to the bc plane and 0.21 across that direction, with a root mean square of 0.24.", "The resistivity times λ is 289 × 10⁻¹⁶ Ω m² at 5° from a, 520 at 5° from the normal to the ab plane and 525 along b, with a harmonic mean of 411.", "The mean plasma frequency is 0.09 eV for the majority spin and 0.22 eV for the minority spin, which add in squares. In these sums the two spins have 0.02 and 0.13 states per eV and atom, with root-mean-square velocities of 0.48 and 0.45 × 10⁵ m/s. With one relaxation time, the current's spin polarisation is 71%, in favour of the minority spin.", "The remaining notes are on the crystal's structure and ground state.", "The magnetic order is undecided, since the lowest states are too close to rank with confidence.", "The ground state's Fermi level lies about 0.5 eV above a gap of about 0.6 eV, with 4 electrons between them for every 42 atoms, and about 0.2 eV below a gap of about 0.6 eV, with 2 holes between them for every 42 atoms."]}, "run_times": {"this_property": ["r²SCAN+rVV10 single point with band energies, 5 runs (42 atoms, 180 k-points, spin-polarised): from 88 s (bands at 44 k-points) to 2.9 min (bands at 320 k-points) on 16 vCPUs (AMD EPYC), summing to 12 min.", "BoltzTraP2, band interpolation and Boltzmann transport, 3 runs (42 atoms, 6 bands): from 2 s (112 irreducible k-points) to 3 s (44 irreducible k-points) on 4 vCPUs (AMD EPYC), summing to 7 s.", "Together these used 3.1 vCPU-hours."]}}